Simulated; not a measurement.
{"formula": "Ba3Y4O9", "space_group": "R32", "property": "elastic stiffness", "method": {"name": "r²SCAN, from the stresses under strains of about 1% with the atoms relaxed, at 0 K", "program": "dft", "known_error": "In our tests of r²SCAN on semiconductors and insulators without moments, the bulk modulus was typically 6% from the measured one (167 crystals), and the shear modulus 4%, mostly too high (57)."}, "notes": ["The constants are the independent ones, in Voigt's notation, with x along a and y in the plane of a and b.", "The first three moduli are a polycrystal's, as Hill's means of Reuss's and Voigt's bounds, and they give the sound speeds and the Debye temperature. The hydrostatic bulk modulus is a single crystal's, in the limit of zero pressure. The minimum conductivity is Cahill's estimate of what vibrations alone would carry in the same solid fully disordered, at high temperature, and isn't the crystal's.", "An elastically stable crystal can still have unstable vibrations.", "The remaining notes are on the crystal's structure and ground state.", "The gap in r²SCAN is typically 20 to 30% too narrow, by our tests."], "structure": {"cell": {"a": 6.096, "c": 25.438}, "sites": [["Ba", "3a", 0, 0, 0], ["Ba", "6c", 0, 0, 0.4169], ["Y", "6c", 0, 0, 0.1565], ["Y", "6c", 0, 0, 0.2819], ["O", "9d", 0.4357, 0, 0], ["O", "18f", 0.0138, 0.5694, 0.4437]], "relaxed_in": "r²SCAN", "starting_structure": "a calculated one from the Materials Project"}, "values": {"bulk_modulus_GPa": 110, "shear_modulus_GPa": 50.4, "young_modulus_GPa": 131, "poisson_ratio": 0.3, "elastically_stable": true, "elastic_constants_GPa": {"C11": 191, "C12": 85.6, "C13": 56.7, "C33": 211, "C44": 38.8, "C14": -3.3}, "density_g_per_cm3": 5.55, "hydrostatic_bulk_modulus_GPa": 110, "bulk_modulus_bounds_GPa": [110, 110], "shear_modulus_bounds_GPa": [48.6, 52.2], "universal_anisotropy_index": 0.37, "bulk_over_shear_modulus": 2.18, "young_moduli_along_x_y_z_GPa": [146, 146, 188], "linear_compressibilities_along_x_y_z_per_TPa": [2.98, 2.98, 3.14], "longitudinal_sound_speed_km_per_s": 5.65, "transverse_sound_speed_km_per_s": 3.02, "mean_sound_speed_km_per_s": 3.37, "debye_temperature_K": 390, "minimum_lattice_thermal_conductivity_W_per_m_K": 0.98}, "ground_state": {"method": "r²SCAN", "program": "dft", "energy_above_hull_meV_per_atom": 24, "magnetic_order": "none"}, "notes_on_the_results": {"notes": ["The remaining notes are on the crystal's structure and ground state.", "The crystal's relaxation began in space group R3 with 16 atoms in the primitive cell, and ended within 0.03 Å of the higher symmetry of space group R32."]}, "run_times": {"this_property": ["r²SCAN relaxation in a fixed cell for the elastic constants, 5 runs (16 atoms, 81 k-points): from 13 s (1 step) to 95 s (7 steps) on 16 vCPUs (Intel Xeon), summing to 6.2 min."]}}